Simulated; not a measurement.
{"formula": "Fr2FeF6", "space_group": "I4/mmm", "property": "band gap", "method": {"name": "HSE06, without phonons or spin–orbit coupling, but for the values that name the coupling", "program": "dft", "known_error": "In our tests on 44 magnetic insulators of 3d metals, HSE06 missed the measured gap, mostly an edge of absorption, by 0.7 eV on average, and was usually too wide."}, "notes": ["That is with the moments along c, and is only an estimate, since a magnet's band edges may be other states in the two methods.", "Coordinates of k are in the reciprocal axes of the conventional cell.", "The remaining notes are on the crystal's structure and ground state.", "Nearly all the compounds of Fr from which the hull is built are copies of like elements' compounds, so a missing competing phase is likelier than usual.", "r²SCAN+U can choose the wrong magnetic order, or give one to a crystal that really has none.", "With a U, an order of the d orbitals can distort a crystal far more than it really does."], "caution": "The crystal's structure or ground state is in some doubt; see the notes after the results.", "structure": {"cell": {"a": 6.638, "c": 8.746}, "sites": [["Fr", "4d", 0, 0.5, 0.25], ["Fe", "2a", 0, 0, 0], ["F", "4e", 0, 0, 0.2023], ["F", "8h", 0.2007, 0.2007, 0]], "relaxed_in": "r²SCAN+U (U = 2.5 eV on Fe)", "starting_structure": "a guess, made by putting other elements into another crystal's structure, with its cell estimated from like compounds, by learned potentials and a fit to DFT's volumes"}, "values": {"band_gap_eV": 2.14, "gap_type": "direct", "valence_top_at": "zone-boundary point k = (0, 0, 1)", "conduction_bottom_at": "zone-boundary point k = (0, 0, 1)", "least_direct_gap_eV": 2.14, "band_gap_with_spin_orbit_eV": 2.14, "sizes_of_the_largest_moments_within_atomic_spheres_μB": {"Fe": 3.26}}, "ground_state": {"method": "r²SCAN+U", "program": "dft", "energy_above_hull_meV_per_atom": 0, "band_gap_eV": 0.67, "band_gap_with_spin_orbit_eV": 0.67, "magnetic_order": "ferromagnetic", "kind_of_order_is_decided_in_this_method": false}, "notes_on_the_results": {"notes": ["Both edges belong to the majority spin.", "Spin–orbit coupling doesn't change the gap in r²SCAN+U on this structure, and so is taken not to change HSE06's.", "The remaining notes are on the crystal's structure and ground state.", "The crystal's relaxation began in space group Fm-3m with 9 atoms in the primitive cell, and didn't keep that symmetry.", "The magnetic order is undecided, since the lowest states are too close to rank with confidence."]}, "run_times": {"this_property": ["HSE06 single point with band energies (9 atoms, 75 k-points, bands at 6 k-points, spin-polarised): 14 s on 32 vCPUs (AMD EPYC)."]}}